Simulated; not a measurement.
{"formula": "CaSiO3", "space_group": "P2_1/c", "property": "refractive index and optical absorption", "method": {"name": "r²SCAN by independent particles, moved to HSE06's gap, without excitons, local fields, phonons or spin–orbit coupling", "program": "dft", "known_error": "In our tests on 54 crystals with direct gaps over 1.2 eV, it missed the refractive index measured below the gap by 3% on average, while Abbe numbers were about a quarter too high, and absorption near the edge was often only half the measured."}, "notes": ["The onsets share the error of HSE06's gap. In our tests on 19 crystals other than halides to which it gave over 6 eV, HSE06 missed the measured gap, mostly an edge of absorption, by 0.65 eV on average, and was usually too narrow.", "The remaining notes are on the crystal's structure and ground state.", "A crystal with this formula and space group has been made, but this one began from another, predicted structure, and needn't have the same arrangement of atoms.", "The gap in r²SCAN is typically 20 to 30% too narrow, by our tests."], "caution": "The crystal's structure or ground state is in some doubt; see the notes after the results.", "values": {"refractive_index_at_long_wavelengths": 1.67, "electronic_permittivity": 2.79, "refractive_index_at_589_nm": 1.68, "refractive_index_at_589_nm_by_polarisation": {"at 37° from a": 1.68, "along b": 1.69, "at 11° from c": 1.69}, "birefringence_at_long_wavelengths": 0.012, "birefringence_at_589_nm": 0.012, "abbe_number": 67, "onset_of_direct_absorption_at_1_per_μm_eV": 7.2, "onset_above_band_gap_eV": 0.46, "onset_of_direct_absorption_at_10_per_μm_eV": 8.18, "direct_absorption_at_589_nm_per_μm": 0, "efficiency_of_an_ideal_solar_cell_0.5_μm_thick_by_direct_absorption_percent": 0.0}, "measured": ["Measured on CaSiO3 (wollastonite, P-1): refractive index 1.635 (single crystal, at 589 nm, mean index of biaxial crystal).", "Measured on CaSiO3 (pseudowollastonite, C2/c): refractive index 1.61 (at 589 nm, in the basal plane).", "Measured on CaSiO3 (phase not stated): refractive index 1.63 (powder).", "Measured on CaSiO3 (pseudowollastonite (α)): refractive index 1.61 (at 589 nm, in the basal plane).", "Measured on CaSiO3 (phase not stated): refractive index 1.62.", "Measured on CaSiO3 (wollastonite, triclinic, P-1): size of the birefringence 0.014 (at 589 nm, natural mineral).", "Measured on CaSiO3 (wollastonite, P-1): size of the birefringence 0.014 (single crystal, at 589 nm)."], "structure": {"cell": {"a": 7.144, "b": 5.92, "c": 12.83, "beta": 115.28}, "sites": [["Ca", "4e", 0.2153, 0.1063, 0.1257], ["Ca", "4e", 0.2573, 0.5756, 0.35], ["Si", "4e", 0.1501, 0.0896, 0.4071], ["Si", "4e", 0.4451, 0.6539, 0.1241], ["O", "4e", 0.0095, 0.6263, 0.8502], ["O", "4e", 0.0448, 0.1694, 0.9044], ["O", "4e", 0.3028, 0.1096, 0.3382], ["O", "4e", 0.3142, 0.0607, 0.5448], ["O", "4e", 0.3888, 0.6207, 0.5484], ["O", "4e", 0.4282, 0.6721, 0.2433]], "relaxed_in": "r²SCAN", "starting_structure": "a calculated one from the Alexandria database"}, "ground_state": {"method": "r²SCAN", "program": "dft", "energy_above_hull_meV_per_atom": 30, "magnetic_order": "none"}, "notes_on_the_results": {"notes": ["Every transition is moved up by 1.03 eV, which makes the least direct gap 6.75 eV, as in HSE06. That is also its band gap, to within 0.02 eV.", "The transition across r²SCAN's least direct gap, at Γ, is weak: its Kane energy 2|p|²/m is 0.52 eV, as a mean over polarisations. The first transition at that point whose mean Kane energy is 1 eV or more lies 0.46 eV higher.", "Direct absorption that is under 1 per μm, but can still matter in a thick piece, begins at the least direct gap of 6.75 eV.", "Some polarisation reaches 1 per μm at 6.85 eV, and at 7.42 eV all of them do, a spread of 0.57 eV. The first polarisation lies along b and the last at 4° from c, 90° apart.", "Up to 14 eV, the mean ε₂, smoothed by 0.1 eV, has a peak of 3.5 at 10.6 eV.", "The remaining notes are on the crystal's structure and ground state.", "The crystal lies 30 meV per atom above another structure of this formula, a measured one (COD 9005777) in space group P-1."]}, "run_times": {"this_property": ["HSE06 single point with band energies (40 atoms, 12 k-points, bands at 6 k-points): 28 s on 16 vCPUs (AMD EPYC).", "r²SCAN single point with independent-particle optics (40 atoms, 36 k-points, 18-point k-mesh for the optics, 285 bands, k·p interpolation between the k-points): 37 s on 16 vCPUs (AMD EPYC).", "r²SCAN single point with independent-particle optics (40 atoms, 36 k-points, 1 k-point for the optics, 117 empty bands): 19 s on 16 vCPUs (AMD EPYC).", "Together these used 22 vCPU-minutes."]}}